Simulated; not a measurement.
{"formula": "CsCuNiF5", "space_group": "Imma", "property": "a calculation that gave no result", "of": {"calculation": "magnetocrystalline anisotropy", "settings": {"functional": "r2SCAN", "self-consistent": false}}, "method": {"name": "magnetocrystalline anisotropy, for the crystal as relaxed in r²SCAN+U (U = 3 eV on Cu and 2.4 eV on Ni)", "program": "dft"}, "notes": ["The remaining notes are on the crystal's structure and ground state.", "In our tests on five chlorides and bromides, the gap in r²SCAN with a U was up to 1.5 eV too narrow. We have tested no fluoride, whose gap may be several eV too narrow.", "r²SCAN+U can choose the wrong magnetic order, or give one to a crystal that really has none.", "Where Cu is beyond divalent, the gap and the moments can be false: r²SCAN with a U gave both to LaCuO₃, whose films are paramagnetic metals (Wang et al., arXiv:2504.07369, 2025)."], "structure": {"cell": {"a": 6.423, "b": 7.444, "c": 10.361}, "sites": [["Cs", "4e", 0, 0.25, 0.6204], ["Cu", "4c", 0.25, 0.25, 0.25], ["Ni", "4a", 0, 0, 0], ["F", "4e", 0, 0.25, 0.9249], ["F", "16j", 0.2256, 0.0721, 0.1238]], "relaxed_in": "r²SCAN+U (U = 3 eV on Cu and 2.4 eV on Ni)", "starting_structure": "a guess, made by putting other elements into another crystal's structure, and relaxing or resizing it with learned potentials"}, "ground_state": {"method": "r²SCAN+U", "program": "dft", "energy_above_hull_meV_per_atom": 6, "magnetic_order": "ferrimagnetic"}, "notes_on_the_results": {"notes": ["The anisotropy is not settled, since the spins' response to spin–orbit coupling comes out unstable. An unstable response may be the method's fault, or the calculated collinear order may be no minimum."]}, "run_times": {"this_calculation": ["r²SCAN single point with force-theorem magnetic anisotropy, stopped by an error, 3 runs (16 atoms, 45 k-points, spin-polarised): 15 to 26 s each on 16 vCPUs, summing to 65 s."]}}